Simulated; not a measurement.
{"formula": "SrLa4Sb5", "space_group": "Immm", "property": "Mössbauer parameters", "of": {"nucleus": "121Sb"}, "method": {"name": "r²SCAN+rVV10", "program": "dft", "known_error": "In our tests its isomer shifts missed 16 measured ones by 0.5 mm/s on average, and its quadrupole couplings missed 83 measured ones of various elements, three of them Sb's, by 10% in the median."}, "notes": ["The parameters are for atoms at rest. Velocities are for the γ ray of 37.13 keV. The coupling is eQVzz, for the ground level's tabulated quadrupole moment Q of −543 mb (Stone, IAEA, INDC(NDS)-0833, 2021). A site's number counts its element's sites in the structure's order.", "The isomer shift is against InSb, from the density at the nucleus by a straight line that is fitted to the measured shifts of 16 sites. In our tests that line put InSb itself at +0.47 mm/s, and not at zero. How well it ranks similar crystals hasn't been tested.", "Spin–orbit coupling is left out, which can move the gradients at and beside Sb. In our tests it moved some heavy elements' by next to nothing, and Bi's in Bi₂Se₃ by over half.", "Where the asymmetry is near 1, the signs and Vzz's axis say little."], "caution": "Some of these results are doubtful; see the notes after them.", "values": {"sites": {"Sb1": {"isomer_shift_mm_per_s": 0.9, "quadrupole_coupling_mm_per_s": 0.56, "Vzz_1e21_V_per_m2": -1.27, "asymmetry": 0.12, "Vzz_axis": "along b (towards a neighbouring Sr)"}, "Sb2": {"isomer_shift_mm_per_s": 0.8, "quadrupole_coupling_mm_per_s": 0.57, "Vzz_1e21_V_per_m2": 1.29, "asymmetry": 0.99}, "Sb3": {"isomer_shift_mm_per_s": 0.83, "quadrupole_coupling_mm_per_s": -0.62, "Vzz_1e21_V_per_m2": 1.41, "asymmetry": 0.94, "Vzz_axis": "along c"}}, "mean_isomer_shift_mm_per_s": 0.83}, "structure": {"cell": {"a": 4.633, "b": 6.554, "c": 23.239}, "sites": [["Sr", "2a", 0, 0, 0], ["La", "4i", 0, 0, 0.2006], ["La", "4i", 0, 0, 0.4013], ["Sb", "2d", 0.5, 0, 0.5], ["Sb", "4j", 0.5, 0, 0.1049], ["Sb", "4j", 0.5, 0, 0.3011]], "relaxed_in": "r²SCAN+rVV10", "starting_structure": "a calculated one from the Alexandria database"}, "ground_state": {"method": "r²SCAN+rVV10", "program": "dft", "energy_above_hull_meV_per_atom": 52, "magnetic_order": "none"}, "notes_on_the_results": {"notes": ["At Sb1, a coarser mesh of k-points changes the quadrupole coupling by 0.05 mm/s.", "At Sb2, a coarser mesh of k-points changes the quadrupole coupling by 0.05 mm/s.", "At Sb2 the asymmetry is so near 1 that the quadrupole coupling and Vzz have no sign.", "At Sb3, a coarser mesh of k-points changes the quadrupole coupling by 0.06 mm/s.", "By Löwdin's projections, Sb1's valence shell holds 1.53 s and 3.90 p electrons, of which the p orbital along the axis of Vzz holds 1.35 electrons, and the two across it 1.28 each on average; Sb2's valence shell holds 1.54 s and 3.88 p electrons, of which the p orbital along the axis of Vzz holds 1.27 electrons, and the two across it 1.30 each on average; Sb3's valence shell holds 1.57 s and 3.88 p electrons, of which the p orbital along the axis of Vzz holds 1.28 electrons, and the two across it 1.30 each on average. These counts move charge from anions to cations, so they compare only between sites with like neighbours, and to about 0.03 electron. In our tests an imbalance of under 0.2 electron followed the gradient poorly. In a few test crystals an s electron was worth about −19 mm/s of shift, and a p electron +1.", "The remaining notes are on the crystal's structure and ground state.", "Spin–orbit coupling takes the ground state's density of states at the Fermi level from 0.50 to 0.38 per eV per atom."]}, "run_times": {"this_property": ["r²SCAN+rVV10 single point with electric field gradients, 2 runs (10 atoms): 23 s (560 k-points) and 40 s (1,200 k-points) on 16 vCPUs (AMD EPYC).", "r²SCAN+rVV10 single point (10 atoms, 288 k-points): 21 s on 16 vCPUs (AMD EPYC).", "Together these used 22 vCPU-minutes."]}}